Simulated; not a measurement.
{"material": "amorphous SiO₂/largely crystalline HfO₂ with an oxide layer of 75% Pr and 25% Zr", "family": "dipole layers between amorphous silica and largely crystalline hafnia", "design": {"dopant": "Zr", "codopant": "Pr", "share": 75}, "added_cations_1e14_per_cm2": {"Pr": 5.44, "Zr": 1.81}, "method": "Learned potentials made this structure. NEP89 quenched the two films, and PET-MAD relaxed them, and then, with every mass set to 25 u, melted the middle of the stack at 5000 K, held it at 3200 K for 4.5 ps, cooled it to 1400 K in 9 ps and then to 100 K, and relaxed it. r²SCAN in our DFT code at 500 eV (PAW, Γ point, dipole correction) then relaxed it for up to 12 steps, towards 0.12 eV/Å. Atoms tagged 0 stayed where the potentials put them, and those tagged 2 moved as one body. The undoped stacks' and crystalline oxides' values were calculated beforehand in our DFT code, with the same PAW files. A threshold shift is the vacuum step of a blank, which is the same stack with a layer of HfO₂, less this stack's. The learned potential is poor for open 4f shells, so it melted La in place of Pr, and only the DFT relaxation tells the two apart. There Pr is trivalent, with its 4f electrons held in the core, so their levels are left out of the gap.", "check_against_measurements": "This method missed its check: for six elements, differences between mean shifts were 0.32 V off, where 0.25 was allowed and predicting no change gives 0.44. That supports a large change's direction, and not its size. The other quantities are unchecked. No measured shift was compared for Pr. No measured shift was compared for Zr.", "limits": "There is no silicon channel, gate metal or fixed charge, and the layer was put at the interface by hand. The potentials have no explicit long-range electrostatics. PET-MAD's energies favour large dipoles more than r²SCAN's do, so it probably exaggerates differences between layers. The slab's free faces can set its gap. The melt's height is fixed by an assumed volume for each oxide, which the added thickness mostly repeats.", "note": "This is one small glass. Its step scatters from glass to glass by 0.6 to 1.2 V, depending on the layer, so only the mean of many is a prediction. A state's shares are as our DFT code divides it among the atoms, and another division would give other shares.", "caution": "Some of these results are doubtful; see the notes after them.", "zero_of_the_shifts": "The blank only adds HfO₂ to HfO₂, which should shift nothing, yet its vacuum step lies 0.26 ± 0.05 V from that of the stack with no layer, for an unknown cause. So the zero of these shifts is unsure by about that much, and those from the blank were mostly more negative than the measured ones.", "threshold_shift_of_all_cells_V": {"mean": -0.411, "standard_error": 0.062, "cells": 128, "mean_from_the_stack_with_no_layer": -0.146}, "r2SCAN": {"vacuum_step_hafnia_less_silica_eV": -1.329, "slab_gap_eV": 4.083, "highest_filled_state_shares": {"O": 0.95, "Si": 0.0, "Hf": 0.03, "Zr": 0.0, "Pr": 0.01}, "lowest_empty_state_shares": {"O": 0.4, "Si": 0.01, "Hf": 0.16, "Zr": 0.41, "Pr": 0.02}, "threshold_shift_V": -0.462, "largest_force_left_eV_per_angstrom": 0.171, "dopants": {"Pr": {"effective_coordination_number": 6.14, "oxygen_bond_angstrom": 2.453, "share_of_its_oxygens_on_Si": 0.66, "share_of_its_oxygens_on_Hf": 0.38}, "Zr": {"effective_coordination_number": 5.65, "oxygen_bond_angstrom": 2.093, "share_of_its_oxygens_on_Si": 0.58, "share_of_its_oxygens_on_Hf": 0.58}}, "Si_O_Si_bridges": 41, "oxygens_on_one_Si": 15, "O_O_bonds": 0}, "structure_from_the_learned_potentials": {"cell_angstrom": [10.5, 10.5, 29.0], "elements": "O O Si O Si O Si O O O O Si O Si O O Si O O O O O O Si O O O O Si O O O Si Si Si O O Si O O Si O Si O O Si Si O O Si O Si Si O Si Si O O O O O O O O O O O Si O O Si Si Hf O O Hf O Hf Hf O O O O O O Hf O Hf O O O O O Hf Hf O Hf Hf O O Hf Hf O O Hf Hf Hf O O Hf O Hf O O O O O O Hf Hf O O O Hf O Hf O O O O O O O O O O O O Hf O O O Hf Hf O O O O O O O O O Zr O Pr O Pr Pr Pr Pr O Zr O Pr", "tags": "111000110001001010101111110011110111101001001100010100001011100110110101222222112212222211212222122111211211212111222212121211211121111121121121111111111111111111111", "positions_angstrom": [[7.218, 4.752, 12.91], [7.159, 5.792, 10.192], [0.805, 6.492, 11.042], [10.055, 2.446, 8.86], [4.059, 4.326, 5.91], [10.076, 6.903, 7.702], [4.532, 9.038, 13.577], [6.114, 3.886, 17.608], [9.13, 8.247, 5.824], [6.52, 6.773, 7.665], [8.006, 0.011, 5.756], [4.931, 9.609, 10.601], [5.602, 4.932, 5.845], [1.937, 6.441, 5.603], [1.235, 7.326, 9.674], [5.473, 0.71, 6.493], [6.449, 3.622, 12.034], [7.048, 4.171, 7.897], [9.235, 4.596, 9.582], [9.766, 10.467, 7.609], [9.335, 0.486, 10.16], [5.518, 8.275, 9.796], [3.908, 10.418, 9.703], [2.875, 1.132, 9.36], [3.431, 5.301, 9.846], [9.716, 6.833, 11.356], [3.003, 5.303, 5.064], [2.064, 6.485, 7.228], [0.16, 0.942, 11.047], [4.824, 0.457, 16.455], [1.302, 4.078, 8.684], [4.923, 4.073, 11.797], [3.913, 1.186, 6.337], [8.187, 6.964, 10.86], [7.647, 4.371, 9.463], [5.897, 0.247, 11.227], [1.883, 6.803, 12.227], [9.46, 9.825, 6.119], [7.117, 3.282, 10.553], [7.665, 1.368, 7.95], [1.809, 9.397, 5.86], [8.141, 7.988, 9.599], [6.841, 5.403, 6.842], [6.835, 9.361, 7.869], [7.263, 7.438, 12.094], [0.12, 3.698, 9.8], [6.793, 7.977, 8.724], [0.389, 10.054, 5.335], [3.007, 0.001, 5.627], [5.38, 1.011, 12.588], [3.948, 2.685, 5.618], [2.894, 4.16, 8.849], [1.074, 7.456, 8.063], [0.328, 6.162, 5.298], [9.141, 1.09, 8.625], [9.542, 6.713, 6.176], [3.835, 1.476, 12.676], [3.537, 4.511, 7.391], [3.191, 2.72, 9.776], [6.449, 2.199, 12.905], [0.839, 4.869, 10.946], [3.166, 1.264, 7.782], [1.465, 8.93, 7.423], [1.522, 0.633, 10.094], [5.184, 7.586, 13.907], [2.218, 7.992, 5.098], [0.144, 0.375, 12.547], [6.825, 5.188, 16.934], [8.254, 5.712, 6.062], [4.251, 8.885, 11.919], [6.946, 0.243, 6.999], [4.414, 4.644, 15.182], [9.851, 8.82, 23.498], [2.848, 2.322, 21.929], [8.097, 4.726, 23.925], [8.1, 0.912, 22.41], [9.846, 2.325, 21.926], [4.599, 0.912, 22.413], [10.4, 3.582, 15.793], [9.845, 0.763, 18.503], [2.848, 7.57, 21.913], [1.1, 9.964, 23.93], [10.156, 6.268, 18.202], [8.103, 9.969, 23.931], [9.85, 5.043, 22.11], [6.35, 8.821, 23.502], [6.348, 10.297, 22.121], [1.101, 6.158, 22.393], [0.081, 3.406, 17.78], [6.025, 5.259, 15.405], [4.596, 9.968, 23.936], [9.004, 2.34, 15.229], [9.855, 7.571, 21.91], [2.85, 3.576, 23.511], [6.349, 3.579, 23.506], [8.097, 2.283, 23.882], [2.908, 2.548, 19.837], [9.848, 3.577, 23.508], [9.851, 10.297, 22.114], [8.074, 1.157, 20.298], [4.694, 0.148, 18.386], [9.699, 7.604, 19.704], [4.601, 2.281, 23.886], [4.574, 1.18, 20.223], [6.552, 7.563, 19.777], [1.1, 0.911, 22.408], [9.829, 2.412, 19.756], [8.001, 0.044, 16.418], [1.099, 7.522, 23.869], [1.287, 0.035, 18.423], [1.1, 4.72, 23.926], [1.098, 4.982, 18.729], [1.028, 6.406, 20.334], [4.594, 6.711, 20.102], [6.35, 5.044, 22.105], [8.102, 7.528, 23.864], [6.345, 2.323, 21.926], [2.851, 5.041, 22.112], [2.597, 7.772, 19.835], [8.1, 6.161, 22.391], [3.738, 5.467, 16.384], [4.601, 4.725, 23.927], [8.087, 6.36, 20.251], [2.849, 8.819, 23.501], [1.257, 1.14, 20.212], [8.043, 10.239, 18.459], [1.095, 2.278, 23.883], [8.251, 3.606, 19.583], [8.348, 5.177, 16.49], [8.133, 8.9, 20.085], [6.351, 7.574, 21.912], [4.526, 3.046, 15.227], [1.022, 3.651, 20.198], [3.655, 5.174, 13.828], [3.171, 9.209, 14.389], [0.334, 5.55, 15.542], [4.603, 7.527, 23.864], [9.062, 8.464, 17.828], [6.547, 2.679, 19.799], [2.849, 10.295, 22.117], [3.17, 9.316, 18.703], [2.888, 1.328, 18.177], [4.6, 6.16, 22.391], [9.548, 7.032, 16.375], [2.629, 6.443, 18.393], [5.532, 10.342, 13.76], [6.073, 9.191, 18.664], [1.412, 2.898, 14.676], [0.353, 2.612, 11.143], [2.801, 3.926, 18.328], [1.09, 0.234, 16.419], [4.746, 3.792, 19.905], [8.14, 7.521, 15.006], [6.956, 6.558, 13.884], [6.518, 1.317, 18.298], [9.849, 10.451, 14.907], [6.261, 6.357, 17.96], [6.707, 1.877, 15.902], [2.976, 1.105, 15.31], [2.104, 6.978, 14.697], [4.431, 6.338, 11.418], [0.312, 8.233, 15.405], [4.358, 5.234, 18.447], [0.847, 8.859, 19.548], [2.494, 3.39, 12.377]]}, "structure_after_r2SCAN": {"cell_angstrom": [10.5, 10.5, 29.0], "elements": "O O Si O Si O Si O O O O Si O Si O O Si O O O O O O Si O O O O Si O O O Si Si Si O O Si O O Si O Si O O Si Si O O Si O Si Si O Si Si O O O O O O O O O O O Si O O Si Si Hf O O Hf O Hf Hf O O O O O O Hf O Hf O O O O O Hf Hf O Hf Hf O O Hf Hf O O Hf Hf Hf O O Hf O Hf O O O O O O Hf Hf O O O Hf O Hf O O O O O O O O O O O O Hf O O O Hf Hf O O O O O O O O O Zr O Pr O Pr Pr Pr Pr O Zr O Pr", "tags": "111000110001001010101111110011110111101001001100010100001011100110110101222222112212222211212222122111211211212111222212121211211121111121121121111111111111111111111", "positions_angstrom": [[7.683, 4.707, 12.808], [7.188, 5.731, 10.105], [0.804, 6.52, 11.035], [10.055, 2.446, 8.86], [4.059, 4.326, 5.91], [10.076, 6.903, 7.702], [4.796, 9.012, 13.524], [6.263, 3.91, 17.142], [9.13, 8.247, 5.824], [6.52, 6.773, 7.665], [8.006, 0.011, 5.756], [4.98, 9.581, 10.537], [5.602, 4.932, 5.845], [1.937, 6.441, 5.603], [1.228, 7.338, 9.662], [5.473, 0.71, 6.493], [6.787, 3.635, 11.986], [7.048, 4.171, 7.897], [9.323, 4.656, 9.474], [9.766, 10.467, 7.609], [9.34, 0.488, 10.154], [5.503, 8.228, 9.734], [3.895, 10.347, 9.684], [2.909, 1.092, 9.349], [3.455, 5.177, 9.963], [9.699, 6.817, 11.343], [3.003, 5.303, 5.064], [2.064, 6.485, 7.228], [0.196, 0.962, 10.981], [4.824, 0.57, 16.012], [1.367, 4.01, 8.681], [5.291, 4.179, 11.826], [3.913, 1.186, 6.337], [8.201, 6.9, 10.78], [7.749, 4.338, 9.394], [6.025, 0.217, 11.026], [1.807, 6.934, 12.217], [9.46, 9.825, 6.119], [7.356, 3.208, 10.49], [7.665, 1.368, 7.95], [1.809, 9.397, 5.86], [8.155, 7.97, 9.566], [6.841, 5.403, 6.842], [6.835, 9.361, 7.869], [7.165, 7.333, 11.942], [0.162, 3.708, 9.783], [6.793, 7.977, 8.724], [0.389, 10.054, 5.335], [3.007, 0.001, 5.627], [5.548, 1.005, 12.389], [3.948, 2.685, 5.618], [2.949, 4.129, 8.86], [1.074, 7.456, 8.063], [0.328, 6.162, 5.298], [9.141, 1.09, 8.625], [9.542, 6.713, 6.176], [4.0, 1.449, 12.432], [3.537, 4.511, 7.391], [3.287, 2.67, 9.757], [6.642, 2.16, 12.783], [0.866, 4.897, 10.918], [3.166, 1.264, 7.782], [1.465, 8.93, 7.423], [1.528, 0.628, 10.024], [5.476, 7.595, 13.89], [2.218, 7.992, 5.098], [0.217, 0.336, 12.451], [6.738, 5.287, 16.468], [8.254, 5.712, 6.062], [4.419, 8.84, 11.888], [6.946, 0.243, 6.999], [4.392, 4.666, 14.722], [9.792, 8.926, 22.988], [2.788, 2.429, 21.419], [8.037, 4.833, 23.415], [8.04, 1.019, 21.9], [9.786, 2.431, 21.416], [4.539, 1.019, 21.903], [10.551, 3.515, 15.308], [9.79, 0.816, 18.054], [2.788, 7.677, 21.403], [1.04, 10.071, 23.42], [9.963, 6.272, 17.813], [8.043, 10.075, 23.421], [9.79, 5.15, 21.6], [6.29, 8.928, 22.992], [6.288, 10.404, 21.611], [1.042, 6.265, 21.883], [0.02, 3.426, 17.328], [5.974, 5.199, 14.944], [4.536, 10.075, 23.426], [9.032, 2.433, 14.835], [9.795, 7.677, 21.4], [2.79, 3.682, 23.001], [6.289, 3.686, 22.996], [8.038, 2.389, 23.372], [2.849, 2.638, 19.324], [9.788, 3.684, 22.998], [9.791, 10.404, 21.604], [8.013, 1.261, 19.805], [4.647, 0.24, 17.904], [9.631, 7.7, 19.239], [4.541, 2.387, 23.376], [4.509, 1.283, 19.737], [6.479, 7.662, 19.293], [1.04, 1.018, 21.898], [9.789, 2.499, 19.248], [7.914, 0.103, 16.0], [1.04, 7.629, 23.359], [1.237, 0.13, 17.914], [1.04, 4.827, 23.416], [1.001, 5.059, 18.213], [0.983, 6.498, 19.823], [4.502, 6.812, 19.605], [6.29, 5.151, 21.595], [8.043, 7.635, 23.354], [6.285, 2.43, 21.416], [2.792, 5.148, 21.602], [2.519, 7.871, 19.315], [8.04, 6.268, 21.881], [3.733, 5.502, 15.931], [4.541, 4.832, 23.417], [8.0, 6.457, 19.758], [2.79, 8.926, 22.991], [1.214, 1.235, 19.702], [7.972, 10.338, 18.011], [1.036, 2.384, 23.373], [8.226, 3.711, 19.13], [8.145, 5.652, 15.792], [8.06, 8.984, 19.621], [6.292, 7.68, 21.402], [4.456, 3.079, 14.75], [0.973, 3.756, 19.705], [3.652, 5.302, 13.411], [3.399, 9.193, 14.277], [0.4, 5.549, 15.329], [4.543, 7.634, 23.354], [9.02, 8.555, 17.378], [6.518, 2.792, 19.297], [2.79, 10.402, 21.607], [3.107, 9.405, 18.183], [2.843, 1.423, 17.673], [4.54, 6.266, 21.881], [9.656, 7.166, 15.994], [2.524, 6.557, 17.844], [5.752, 10.356, 13.566], [6.007, 9.273, 18.188], [1.577, 2.976, 14.181], [0.41, 2.621, 11.106], [2.726, 4.027, 17.832], [0.993, 0.492, 15.938], [4.701, 3.897, 19.372], [8.55, 7.871, 14.414], [7.281, 6.533, 13.795], [6.466, 1.401, 17.843], [9.746, 10.314, 14.549], [6.132, 6.421, 17.48], [6.7, 1.97, 15.468], [2.966, 1.091, 14.83], [2.25, 7.054, 14.525], [4.703, 6.362, 11.364], [0.555, 8.359, 15.311], [4.249, 5.354, 17.988], [0.783, 8.942, 19.027], [2.69, 3.489, 12.1]]}, "notes_on_the_results": {"known_limit": "Where our DFT code holds a lanthanide's 4f shell in the core, it uses pslibrary's PAW files with an added f projector. That projector was set by agreement with VASP, so a repeat in VASP isn't wholly independent. "}, "run_times": ["melt and quench of 2 cells with the learned potential PET-MAD, 64 runs (165 atoms): 2,134 to 5,197 s each on 4 vCPUs (AMD EPYC, Intel Xeon).", "r²SCAN relaxation in our DFT code, 128 runs (165 atoms): 143 to 984 s each on 16 vCPUs (AMD EPYC, Intel Xeon).", "HSE06 single point in our DFT code, 4 runs (165 atoms): 661 to 1,002 s each on 16 vCPUs (AMD EPYC, Intel Xeon)."]}